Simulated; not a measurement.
{"formula": "YMg5Pd6", "space_group": "P2/m", "property": "plasma frequency and Fermi velocity", "method": {"name": "r²SCAN", "program": "The DFT code and BoltzTraP2 26.3.1", "known_error": "In our tests on 28 metals, its plasma frequencies missed the measured ones by 13% in the median and were mostly too high, most of all in the magnets Fe and FeSn, at 1.7 and 2.6 times the measured."}, "notes": ["BoltzTraP2 interpolated the bands from 5796 irreducible k-points. The sums over the Fermi surface are at 300 K, without spin–orbit coupling. The plasma frequency is Drude's, unscreened. All electrons are taken to have one mean free path λ, which isn't calculated. Correlations that make electrons heavier are left out."], "values": {"plasma_frequency_eV": 5.5, "rms_fermi_velocity_1e5_m_per_s": 6.86, "resistivity_times_mean_free_path_1e-16_ohm_m2": 11.9, "lowest_plasma_frequency_eV": 4.69, "highest_plasma_frequency_eV": 5.92, "resistivity_times_mean_free_path_along_best_axis_1e-16_ohm_m2": 10.2, "resistivity_times_mean_free_path_along_worst_axis_1e-16_ohm_m2": 15.9}, "structure": {"cell": {"a": 4.547, "b": 6.491, "c": 7.185, "beta": 108.17}, "sites": [["Y", "1a", 0, 0, 0], ["Mg", "1b", 0, 0.5, 0], ["Mg", "2m", 0.3279, 0, 0.6549], ["Mg", "2n", 0.3348, 0.5, 0.6692], ["Pd", "2j", 0.5, 0.2633, 0], ["Pd", "4o", 0.1693, 0.2597, 0.3391]], "relaxed_in": "r²SCAN", "starting_structure": "a calculated one from the Alexandria database"}, "ground_state": {"method": "r²SCAN", "program": "dft", "energy_above_hull_meV_per_atom": 24, "magnetic_order": "none"}, "notes_on_the_results": {"notes": ["The plasma frequency is 5.92 eV at 16° from the normal to the ab plane, 5.79 at 16° from a and 4.69 along b, with a root mean square of 5.50. On their own k-mesh, these sums have 0.41 states per eV and atom at the Fermi level.", "The resistivity times λ is 10.2 × 10⁻¹⁶ Ω m² normal to the ab plane, 11.0 along a and 15.9 along b, with a harmonic mean of 11.9.", "The remaining notes are on the crystal's structure and ground state.", "The crystal's structure is within 0.1 Å of space group Cmmm."]}, "run_times": {"this_property": ["r²SCAN single point with band energies, 16 runs (12 atoms, 216 k-points): from 13 s (bands at 108 k-points) to 45 s (bands at 966 k-points) on 16 vCPUs (AMD EPYC), summing to 7.3 min.", "BoltzTraP2, band interpolation and Boltzmann transport, 4 runs (12 atoms, 7 bands): from 8 s (108 irreducible k-points) to 23 s (2,114 irreducible k-points) on 4 vCPUs (AMD EPYC), summing to 50 s.", "BoltzTraP2, band interpolation and Boltzmann transport (12 atoms, 7 bands, 5,796 irreducible k-points): 83 s on 32 vCPUs (AMD EPYC).", "Together these used 2.7 vCPU-hours."]}}